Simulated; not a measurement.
{"property": "migration barrier of a dopant or an impurity", "host": "Sc2O3", "host_structure": "bixbyite", "guest": "Co", "defect": "interstitial Co", "charge": 3, "unpaired_electrons": 0, "choice_of_charge": "A rough first look in r²SCAN tried the charges +3, +2, +1 and 0. This one was taken as the lowest of those over part of the gap. It needn't be the stable one at a given Fermi level.", "definition": "The highest point of the lowest path that was found on which the guest can travel without end in at least one direction, counted from the defect's lowest form (a form is a relaxed local minimum), at a fixed charge and spin. As for diffusion in equilibrium, the path needn't pass through that form, though a guest that starts there has to get out of it first. The guest may take a host atom's site while that atom stays beside it (within 3.3 Å for the lowest form, unless the path has a lower one, and about 4.7 Å on the way, or 0.3 Å more in the larger cell). It leaves out the energy to form the defect, and any trapping at others.", "method": "Plane-wave PAW DFT in our DFT code, on the host's r²SCAN lattice, with the supercell fixed and all atoms free. Forms were relaxed from many starts and joined by climbing-image elastic bands, in r²SCAN at 420 eV, in 80 sites with one mean-value k-point. The search then went on from its low forms and hops in 320 sites with the Γ point. In all it took 338 relaxations and 221 bands in r²SCAN. r²SCAN's barrier is from single points on the deciding structures, at 520 eV with one mean-value k-point. HSE06's adds to each of those the change from r²SCAN to HSE06 in the 80-site cell, where both relaxed the forms and the bands. HSE06 had no search of its own. The barrier has no spin polarisation. Single points at 420 eV, with the searches' k-points, then tested the lowest form and the highest saddle against r²SCAN's triplet and, if that lay under 2.5 eV above, against a start with opposite spins. Warnings about magnetism can come from those. A charged cell has a uniform background, and no correction, which would nearly cancel in a barrier. There is no zero-point, thermal, spin–orbit or added dispersion term.", "known_errors": "Against measured barriers of interstitials, r²SCAN missed 13 in covalent semiconductors, mostly silicon, by 0.11 eV on average (at worst 0.75 too low); 5 of H, Li and He in TiO₂, SnO₂ and In₂O₃ by 0.42 eV on average (at worst 1.15 too low); and 10 loosely measured ones, most in nitrides, by 0.43 eV on average (at worst 1.15 too low). HSE06 did about as well. None was of a halogen or in HfO₂, ZrO₂ or Al₂O₃, and a measured barrier can include trapping or be along a harder direction. The search can miss a lower form or path. A second one, with other random starts and twice the effort, moved 3 of 97 barriers by over 0.1 eV. VASP, on the same structures, came within 0.02 eV of 18 r²SCAN barriers of closed-shell defects in hosts with a gap, on average, and 0.11 at worst.", "doubts": ["Some of these results are doubtful; see the notes after them."], "migration_barrier_eV": {"r2SCAN": 2.96, "HSE06": 2.96}, "r2SCAN_barrier_is_for_travel": "in all three dimensions", "directions": {"about": "These are r²SCAN's as relaxed, and those by extent count from form A. Directions and planes are in the conventional cell, and stand for their equivalents, which together may span more dimensions than one path does. All but the lowest had a lighter search, and so are upper bounds.", "r2SCAN_barriers_by_extent_of_travel_eV": {"in all three dimensions": 2.96}}, "path": {"about": "Structures and energies here are r²SCAN's as relaxed, before the final single points, and energies count from form A. A letter stands for all of a form's copies by symmetry, and a hop may be taken either way. Up to five of the lowest forms are listed, with those on the path. Other atoms than those named may lie well off their sites.", "forms": {"A": {"r2SCAN_energy_eV": 0.0, "is": "Co between the sites. Nearest to the guest are 6 O at 1.95 Å."}, "B": {"r2SCAN_energy_eV": 0.21, "is": "Co between the sites. Nearest to the guest are 6 O at 1.94 to 2.01 Å."}, "C": {"r2SCAN_energy_eV": 1.12, "is": "Co between the sites. Nearest to the guest are 6 O at 1.90 to 2.00 Å."}, "D": {"r2SCAN_energy_eV": 1.94, "is": "Co on a site of Sc, with a displaced Sc atom 2.4 Å from it. Nearest to the guest are 6 O at 1.90 to 2.08 Å and 1 Sc at 2.36 Å."}, "E": {"r2SCAN_energy_eV": 2.09, "is": "Co 0.4 Å from a site of Sc, with a displaced Sc atom 2.5 Å from it. Nearest to the guest are 5 O at 1.85 to 2.04 Å."}, "F": {"r2SCAN_energy_eV": 2.6, "is": "Co between the sites. Nearest to the guest are 5 O at 1.83 to 1.95 Å."}}, "hops": [{"hop": 1, "between": ["B", "D"], "largest_moves": "Co by 1.9 Å and Sc by 1.7 Å", "r2SCAN_energies_along_it_eV": [0.21, 0.97, 2.25, 2.8, 2.4, 1.94]}, {"hop": 2, "between": ["F", "D"], "largest_moves": "Co by 1.3 Å and Sc by 1.2 Å", "r2SCAN_energies_along_it_eV": [2.6, 2.87, 2.96, 2.41, 1.94], "is_the_highest": true, "its_moments_or_occupations_change_on_the_way": true}, {"hop": 3, "between": ["C", "F"], "largest_moves": "Co by 1.2 Å and Sc by 1.0 Å", "r2SCAN_energies_along_it_eV": [1.12, 1.85, 2.5, 2.67, 2.6]}], "a_sequence_of_hops_that_repeats": [1, 2, 3, 3, 2, 1], "at_the_highest_saddle": "Nearest to the guest are 4 O at 1.79 to 1.89 Å.", "r2SCAN_top_of_the_lowest_path_found_that_passes_through_A_as_relaxed_eV": 4.01, "in_HSE06": "Its value is from another path than this one, which comes close in r²SCAN."}, "other_spins_with_energies_over_this_lowest_form": [{"unpaired_electrons": 2, "lowest_form_eV": {"r2SCAN_in_the_smaller_cell": 0.61}, "top_of_its_path_eV": {"r2SCAN_in_the_smaller_cell": 2.16}}, {"unpaired_electrons": 4, "lowest_form_eV": {"r2SCAN": 0.9, "HSE06": 0.66}, "top_of_its_path_eV": {"r2SCAN": 2.07, "HSE06": 1.94}}], "r2SCAN_as_relaxed_by_sites_in_the_supercell_eV": {"80": 3.26, "320": 2.96, "80, for the larger cell's form and saddle": 3.13}, "structures": {"about": "The cells are the host's r²SCAN ones. The atoms are those within 4.5 Å of the guest, in Å from it, as r²SCAN relaxed them. The saddle needn't lie beside the lowest form.", "space_group": "Ia-3 (206)", "conventional_cell_ang": [[9.835, 0.0, 0.0], [0.0, 9.835, 0.0], [0.0, 0.0, 9.835]], "supercell_ang": [[-9.835, 9.835, 9.835], [9.835, -9.835, 9.835], [9.835, 9.835, -9.835]], "lowest_form": ["Co 0.00 0.00 0.00", "O -1.12 0.88 1.34", "O -0.88 1.34 -1.12", "O 1.34 1.12 0.88", "O -1.34 -1.12 -0.88", "O 1.12 -0.88 -1.34", "O 0.88 -1.34 1.12", "Sc 0.00 2.64 0.32", "Sc -2.64 0.32 0.00", "Sc -0.32 0.00 -2.64", "Sc 0.32 0.00 2.64", "Sc 2.64 -0.32 0.00", "Sc 0.00 -2.64 -0.32", "O 1.06 3.43 -1.19", "O -3.43 -1.19 1.06", "O 1.19 1.06 -3.43", "O 3.44 1.19 -1.06", "O -1.19 -1.06 3.43", "O -1.06 -3.44 1.19", "O -1.55 3.73 1.08", "O -3.73 1.08 -1.55", "O 1.08 1.54 3.74", "O -1.08 -1.55 -3.74", "O 3.74 -1.08 1.55", "O 1.55 -3.74 -1.08", "Sc 2.48 2.47 -2.48", "Sc -2.47 -2.48 2.48", "O -3.86 1.51 1.18", "O -1.51 1.18 -3.86", "O 1.18 3.86 1.51", "O 3.86 -1.51 -1.18", "O -1.18 -3.86 -1.51", "O 1.51 -1.18 3.86", "Sc -2.49 2.49 -2.51", "Sc -2.51 2.49 2.49", "Sc 2.49 2.51 2.49", "Sc -2.49 -2.51 -2.49", "Sc 2.49 -2.49 2.51", "Sc 2.51 -2.49 -2.49"], "highest_saddle": ["Co 0.00 0.00 0.00", "O 0.66 -1.30 -1.04", "O -1.41 0.89 -0.67", "O 0.43 1.24 1.32", "O 0.07 -1.29 1.38", "Sc -1.96 -1.14 1.26", "O 2.64 0.65 -0.94", "O -2.24 -1.81 -0.62", "Sc 1.68 -0.22 2.48", "Sc 2.03 2.25 0.35", "Sc 1.69 -0.28 -2.56", "O -2.38 0.72 1.83", "Sc 1.32 -2.80 0.33", "O 0.10 0.99 -3.16", "Sc -0.85 -2.43 -2.15", "O 0.50 3.28 -0.58", "Sc -0.75 2.53 -2.09", "O 2.76 -1.67 1.32", "Sc -0.87 1.85 2.87", "Sc -2.91 2.19 0.43", "O 3.13 1.02 1.75", "Sc -3.34 -0.39 -1.76", "O 0.46 -1.69 -3.64", "O 0.11 -3.91 -1.03", "O 0.54 0.66 3.97", "Sc 4.09 -0.29 0.35", "O -2.21 -1.23 -3.26", "O -1.77 3.36 1.78", "O -1.74 -1.54 3.57", "O -2.20 3.60 -0.93", "O -2.14 -3.62 1.34", "O -4.33 1.04 -0.59", "Sc -0.83 -3.27 2.96"]}, "notes_on_the_results": {"doubts": ["r²SCAN's barrier changed by -0.30 eV from the smaller supercell to the larger, so it may not be converged in the cell's size.", "At the highest saddle the closed shell isn't the lowest electronic state. With opposite spins free to part, and no net moment, a single point is lower in r²SCAN by 0.67 eV; in HSE06, on r²SCAN's structure in the smaller cell, by 0.46 eV; in HSE06, at its own highest saddle in the smaller cell, by 0.71 eV. In r²SCAN a state with two unpaired electrons is 1.02 eV lower than the closed shell. The barrier as calculated is the closed shell's, and so may be too high, though another hop, which wasn't tested, could limit its fall.", "If the spin changes on the way, to 2 unpaired electrons, the barrier in r²SCAN in the smaller cell could be as low as 2.16 eV. The crossing between the spins wasn't calculated.", "If the spin changes on the way, to 4 unpaired electrons, the barrier in r²SCAN could be as low as 2.07 eV. The crossing between the spins wasn't calculated.", "If the spin changes on the way, to 4 unpaired electrons, the barrier in HSE06 could be as low as 1.94 eV. The crossing between the spins wasn't calculated."]}, "warnings_in_any_run_including_those_set_aside": {"cutoff_below_recommended": "The cutoff of 420 eV is below the recommended 500 eV.", "changed_orbitals": "An atom's p, d or f electrons moved to other orbitals or atoms between two SCF runs.", "neb_electronic_states": "The barrier may be based on energies from two different electronic states.", "neb_end_point": "The last end point is at least 1.173 eV higher than another geometry on the same side of the energy maximum, so the barrier from this end point is underestimated.", "changed_spin": "The magnetic moment of an atom or the cell changed by 0.4 Bohr magnetons between two SCF runs.", "lost_moment": "An atom or the cell lost its initial magnetic moment."}, "run_times": ["a first look at one charge, with several r²SCAN relaxations side by side, in our DFT code (81 atoms): 567 s on 16 vCPUs (AMD EPYC).", "a stretch of the search, which is many r²SCAN relaxations and elastic bands, in our DFT code, 11 runs (81 to 321 atoms): 1,586 to 8,200 s each on 16 vCPUs (AMD EPYC).", "r²SCAN single point, in our DFT code, 12 runs (81 atoms): 13 to 30 s each on 16 vCPUs (AMD EPYC).", "r²SCAN single point, at the higher cutoff and on the finer mesh, in our DFT code, 6 runs (321 atoms): 169 to 426 s each on 16 vCPUs (AMD EPYC).", "relaxations in r²SCAN and then in HSE06, in our DFT code, 3 runs (81 atoms): 69 to 267 s each on 16 vCPUs (AMD EPYC).", "elastic bands in r²SCAN and then in HSE06, with their ends' relaxations, in our DFT code, 3 runs (81 atoms): 629 to 1,193 s each on 16 vCPUs (AMD EPYC).", "HSE06 single point, in our DFT code, 2 runs (81 atoms): 70 to 173 s each on 16 vCPUs (AMD EPYC).", "r²SCAN single points that test a closed shell against spin-polarised states, in our DFT code (321 atoms): 830 s on 16 vCPUs (AMD EPYC).", "r²SCAN and HSE06 single points that test a closed shell against spin-polarised states, in our DFT code, 2 runs (81 atoms): 420 to 448 s each on 16 vCPUs (AMD EPYC).", "a stretch of the search, which is many r²SCAN relaxations and elastic bands, in our DFT code (321 atoms): 3,248 s on 32 vCPUs (AMD EPYC)."]}